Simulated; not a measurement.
{"formula": "FrNaF2", "space_group": "P4/nmm", "property": "spin–orbit splittings at the band edges", "method": {"name": "r²SCAN with spin–orbit coupling", "program": "dft", "known_error": "In our tests on 11 semiconductors with no atom heavier than tellurium, r²SCAN's split-off energies were typically 5% under the measured ones (in Carrier and Wei, arXiv:cond-mat/0403409), while its gaps are usually too narrow, and its spin splittings have had only one test against measurement (Sakano et al., arXiv:1205.3005)."}, "notes": ["The bands, and so the gap, were made self-consistent with spin–orbit coupling, with no atom moved.", "The crystal has an inversion, which with time reversal keeps every level twofold, so no band's spins are split.", "The remaining notes are on the crystal's structure and ground state.", "Nearly all the compounds of Fr from which the hull is built are copies of like elements' compounds, so a missing competing phase is likelier than usual.", "The gap of a halide in r²SCAN is typically 25 to 35% too narrow, by our tests.", "With spin–orbit coupling a gap in r²SCAN is usually too narrow, so it needn't be nearer the real one than the gap without."], "values": {"r²SCAN_gap_without_the_coupling_eV": 5.8, "r²SCAN_gap_with_the_coupling_eV": 5.62, "valence_top_at": "A", "conduction_bottom_at": "Γ", "valence_spin_splitting_meV": 0, "valence_spin_splitting_coefficient_α_eV_Å": 0, "conduction_spin_splitting_meV": 0, "conduction_spin_splitting_coefficient_α_eV_Å": 0}, "structure": {"origin_choice": 2, "cell": {"a": 4.345, "c": 8.673}, "sites": [["Fr", "2c", 0.25, 0.25, 0.3181], ["Na", "2c", 0.25, 0.25, 0.9236], ["F", "2a", 0.75, 0.25, 0], ["F", "2c", 0.25, 0.25, 0.6677]], "relaxed_in": "r²SCAN", "starting_structure": "a guess, made by putting other elements into another crystal's structure, with its cell estimated from like compounds, by learned potentials and a fit to DFT's volumes"}, "ground_state": {"method": "r²SCAN", "program": "dft", "energy_above_hull_meV_per_atom": 20, "magnetic_order": "none"}, "notes_on_the_results": {"notes": ["Without the coupling, neither edge is a threefold level that lies clear of the other bands, so no split-off energy is given."]}, "run_times": {"this_property": ["r²SCAN+SOC single point with band energies (8 atoms, 64 k-points, with a search for the band edges over many further k-points): 74 s on 16 vCPUs (Intel Xeon)."]}}